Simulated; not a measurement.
{"molecule": "GaFBr2", "what": "The cross section and rate for the ionisation of dibromofluorogallium by electrons, with its polarisability, in the gas", "formula": "Br2FGa", "about": "Each species is calculated as one molecule in vacuum, in its lowest form found. Molecules are chosen to fill series, and some have never been made.", "series": ["The ions of MFBr2, in the gas", "The ions of GaBr2X, in the gas", "The ions of GaFX2, in the gas", "The ions of GaF₃₋ₙBrₙ, in the gas", "The ions of GaFBrₙ, in the gas"], "method": {"structure": "The lowest form found of the neutral, a singlet, from starts that the learned potential OrbMol-v2 proposed. It was relaxed in ωB97X-D3(BJ), in PySCF.", "cross_section": "The binary-encounter-Bethe (BEB) model of Kim and Rudd (Phys. Rev. A 50, 3954), a formula with no fitted constant, on the binding and kinetic energies of Hartree–Fock orbitals from PySCF 2.15.1. Those are in def2-TZVP. The level with the largest share (94%) of the orbital that ωB97X-D3(BJ)'s ion lacks is moved to ωB97M-V's vertical ionisation energy, as is any that lies above that, and the others keep Hartree–Fock's energies, which are often too deep. The rates depend strongly on those levels, so they're rougher than the peak. It's the total over all the ions that a collision gives, but leaves out excitation followed by autoionisation. Orbitals of like energies are listed together. Atoms beyond Ne have that basis uncontracted, and SBKJC core potentials, after Huo and Kim (Chem. Phys. Lett. 319, 576). Ionisation from those cores is left out.", "on_G₀W₀'s_levels": "The same sum, on ωB97X-D3(BJ)'s orbitals in that basis, with their binding energies from PySCF's G₀W₀ (density-fitted, by analytic continuation), and with no level moved. Each estimates a band of the photoelectron spectrum, without spin–orbit coupling, though beyond about 20 eV a real band often breaks up into satellites. Levels that DFT puts deeper than 40 eV only keep DFT's energies, and are marked so. A level's make-up is Löwdin's, in the free atoms' orbitals.", "dipole_and_polarisability": "ωB97M-V without its VV10 term, in PySCF, with all electrons in x2c-TZVPPall and diffuse functions. The polarisability is the electronic part alone, from the dipole in small static fields."}, "checks_against_measurements": ["On 13 measured peak cross sections of main-group molecules (etchants, CO2 and halides of Si, Ga, Ge and Sn), BEB on Hartree–Fock's levels is off by a mean of 1.54 Å² (20.6%), and it misses the limits that were set beforehand (20% in values, 50% in their differences, and 85% of those with the right sign). Its mean signed error is -9.8%, and its largest is 3.71 Å². Its differences between related molecules are 38% off, and 10 of the 11 that are clearly not zero have the right sign. On those 13, BEB on G₀W₀'s levels is off by 22.7%, and misses the limits too. On 7 more (alcohols, oxides of nitrogen and C2H2), which are too few to judge, the two are off by 12.5% and 20.6%, or 16.1% and 19.5% with a rough value for SiMe4.", "The rates, and the cross sections away from the peak, aren't checked.", "On 240 measured photoelectron bands up to 20 eV, of 50 small closed-shell molecules with no metal (matched in order), G₀W₀ is off by a mean of 0.24 eV (1.6%) and at most 1.0 eV, which passes the limit of 3% that was set beforehand. On 58 measured first bands of closed shells, many with heavy atoms, G₀W₀ is off by a mean of 0.15 eV (1.3%) and at most 0.5 eV, which passes the limit of 3% that was set beforehand. Radicals' aren't checked.", "On 16 measured polarisabilities (of hydrides, halides, three metallocenes and OsO4), ωB97M-V is off by a mean of 0.31 Å³ (3.6%), which passes the limit of 6% that was set beforehand, as do its trends. It had no case like this one, so this counts as unchecked."], "vertical_ionisation_energy_eV": {"ωB97M-V": 11.29, "PBE0-D3(BJ)": 10.95, "r²SCAN-D4": 10.79, "B2GP-PLYP-D3(BJ)": 11.18, "CCSD(T)": 11.34}, "Hartree–Fock_orbitals_[binding_eV,kinetic_eV,electrons]": [[11.9, 19.9, 2, "moved to the ionisation energy"], [12.1, 19.2, 2], [12.3, 21.5, 2], [12.5, 18.2, 2], [13.3, 26.1, 2], [15.2, 32.5, 2], [17.1, 81.7, 4], [18.6, 69.3, 2], [28.6, 21.3, 4], [34.5, 347.5, 10], [42.1, 108.8, 2], [125.7, 166.7, 6], [181.6, 88.5, 2], [714.7, 1013.4, 2]], "BEB_cross_section_Å²": {"12 eV": 0.0882, "15 eV": 1.42, "20 eV": 3.94, "30 eV": 7.25, "50 eV": 9.92, "70 eV": 10.5, "100 eV": 10.2, "200 eV": 8.26, "500 eV": 5.04, "1000 eV": 3.14}, "its_peak": {"eV": 74, "Å²": 10.5}, "BEB_rate_coefficient_for_Maxwellian_electrons_m³_per_s": {"kT = 2 eV": {"value": 1.8e-16, "with_the_methods'_highest_and_lowest_ionisation_energies": [1.8e-16, 2e-16]}, "kT = 3 eV": {"value": 1.8e-15, "with_the_methods'_highest_and_lowest_ionisation_energies": [1.8e-15, 2e-15]}, "kT = 5 eV": {"value": 1.3e-14, "with_the_methods'_highest_and_lowest_ionisation_energies": [1.3e-14, 1.4e-14]}, "kT = 10 eV": {"value": 7.2e-14, "with_the_methods'_highest_and_lowest_ionisation_energies": [7.2e-14, 7.4e-14]}}, "on_G₀W₀'s_levels": {"G₀W₀_levels_[binding_eV,kinetic_eV,electrons,make-up]": [[11.5, 20.4, 4, "99% Br 4p"], [11.8, 24.9, 2, "92% Br 4p"], [12.0, 20.6, 2, "87% Br 4p"], [12.7, 37.8, 2, "75% Br 4p"], [14.3, 49.6, 2, "46% Br 4p, 37% F 2p"], [14.8, 81.7, 2, "92% F 2p"], [14.9, 72.3, 2, "80% F 2p"], [16.8, 53.8, 2, "47% F 2p, 23% Ga 4s"], [24.6, 54.9, 2, "76% Br 4s"], [24.9, 62.1, 2, "74% Br 4s"], [28.4, 333.8, 10, "94% Ga 3d"], [36.0, 108.7, 2, "87% F 2s"], [107.4, 165.5, 6, "100% Ga 3p", "DFT's"], [158.3, 87.8, 2, "100% Ga 3s", "DFT's"], [673.2, 1012.9, 2, "100% F 1s", "DFT's"]], "BEB_cross_section_Å²": {"12 eV": 0.145, "15 eV": 1.69, "20 eV": 4.43, "30 eV": 7.92, "50 eV": 10.7, "70 eV": 11.3, "100 eV": 11.1, "200 eV": 9.03, "500 eV": 5.57, "1000 eV": 3.48}, "its_peak": {"eV": 75, "Å²": 11.4}, "BEB_rate_coefficient_for_Maxwellian_electrons_m³_per_s": {"kT = 2 eV": 2.2e-16, "kT = 3 eV": 2.1e-15, "kT = 5 eV": 1.5e-14, "kT = 10 eV": 8e-14}, "agreement": "Its first level, at 11.39 eV, is within 1% of ωB97M-V's vertical ionisation energy without its spin–orbit shift. Its peak is 8% above that on Hartree–Fock's levels, and its rate at kT = 3 eV is 17% above theirs."}, "in_ωB97M-V": {"dipole_moment_D": 1.24, "mean_polarisability_Å³": 10.3}, "atoms_in_ωB97X-D3(BJ)_Å": "Ga 0.000 0.000 0.000; F 0.463 -1.062 -1.299; Br -0.005 2.205 -0.399; Br -0.551 -0.922 1.966", "run_times": ["ωB97X-D3(BJ) relaxations of a neutral species, with its vibrations, and its single points in four functionals and with spin–orbit coupling, and its ions at that structure, its Hartree–Fock orbitals and its dipole in small fields, in PySCF (4 atoms): 370 s on 4 vCPUs (AMD EPYC).", "ωB97X-D3(BJ) single points of a neutral and its cation, with the neutral's Hartree–Fock orbitals and G0W0 levels, in PySCF (4 atoms): 115 s on 4 vCPUs (AMD EPYC)."]}